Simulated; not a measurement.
{"series": "Binding of C₂O₄²⁻, to give Ru(II) with n × oxalate, at a net charge of +2 − 2n", "what_changes": "the number of ligands, n", "about": "These values are gathered from the members' own records, and the series may have further members that aren't given here. A pair of members is compared in the methods that have both. The methods disagree on it if two put it in opposite orders, each by more than any stated margin, and it's otherwise too close to tell if one is within that margin. Signs are counted likewise. A percentage is null where the mean size is within the margin. Agreement between methods doesn't show that they're right.", "quantities": [{"quantity": "log₁₀ K of binding, with 12 outer waters", "methods_and_checks": ["Single points in def2-TZVPD and SMD water, with any CCSD(T) in a local approximation (DLPNO) and near its basis limit, on B3LYP-D4's structures and vibrations of the lowest forms that a learned potential proposed, at 25 °C. Any CCSD(T) has ωB97M-V's outer waters. All methods share their arrangements, which scatter by about 6 kJ/mol a solute, so small differences between members may be chance. Against 553 binding constants that were measured, or follow from measured constants, ωB97M-V's values with 12 outer waters were 2.5 powers of ten off on average (50% of their mean size), with a mean error of +1.8. The other methods' average misses were: PBE0-D3(BJ) 3.3, r²SCAN-D4 2.9, CCSD(T) 2.5 (on 131). Between like-charged cases that differ only in the ion or the ligand, the 2741 changes were off by 67% of their measured mean size, and 92% of the 1754 of a power of ten or more had the right sign. Within one oxidation state, the 2708 changes were off by 67% of their measured mean size, and 92% of the 1736 of a power of ten or more had the right sign. The check of ωB97M-V, whose marks were 2 powers of ten, 50% and 85%, was missed."], "members": [{"member": "n = 1", "note": "[Ru(H₂O)₆]²⁺ + C₂O₄²⁻ ⇌ [Ru(C₂O₄)(H₂O)₄] + 2 H₂O. Its record lists a doubt.", "ωB97M-V": 6.6, "PBE0-D3(BJ)": 7.8, "r²SCAN-D4": 9.1, "CCSD(T)": 8.9}, {"member": "n = 2", "note": "[Ru(C₂O₄)(H₂O)₄] + C₂O₄²⁻ ⇌ [Ru(C₂O₄)₂(H₂O)₂]²⁻ + 2 H₂O.", "ωB97M-V": 4.5, "PBE0-D3(BJ)": 4.2, "r²SCAN-D4": 5.6, "CCSD(T)": 5.5}], "agreement": {"margin": 0.5, "all methods": {"on_each_member's_sign": {"agree": 2, "disagree": 0}, "on_each_pair's_order": {"agree": 1, "disagree": 0}}, "PBE0-D3(BJ) against ωB97M-V": {"on_each_member's_sign": {"agree": 2, "disagree": 0}, "on_each_pair's_order": {"agree": 1, "disagree": 0}, "mean_difference": 0.45, "mean_absolute_difference_as_percent_of_the_mean_size": 13.5, "mean_absolute_difference_in_changes_between_members_as_percent_of_their_mean_size": 71.4}, "r²SCAN-D4 against ωB97M-V": {"on_each_member's_sign": {"agree": 2, "disagree": 0}, "on_each_pair's_order": {"agree": 1, "disagree": 0}, "mean_difference": 1.8, "mean_absolute_difference_as_percent_of_the_mean_size": 32.4, "mean_absolute_difference_in_changes_between_members_as_percent_of_their_mean_size": 66.7}, "CCSD(T) against ωB97M-V": {"on_each_member's_sign": {"agree": 2, "disagree": 0}, "on_each_pair's_order": {"agree": 1, "disagree": 0}, "mean_difference": 1.65, "mean_absolute_difference_as_percent_of_the_mean_size": 29.7, "mean_absolute_difference_in_changes_between_members_as_percent_of_their_mean_size": 61.9}}}, {"quantity": "log₁₀ K of binding, with no outer waters", "methods_and_checks": ["Single points in def2-TZVPD and SMD water, with any CCSD(T) in a local approximation (DLPNO) and near its basis limit, on B3LYP-D4's structures and vibrations of the lowest forms that a learned potential proposed, at 25 °C. Each species' form was chosen by ωB97M-V, allowing for outer waters, and so needn't be its lowest without them, or in another method. Against 553 binding constants that were measured, or follow from measured constants, ωB97M-V's values with no outer waters were 9.3 powers of ten off on average (185% of their mean size), with a mean error of +9.3. The other methods' average misses were: PBE0-D3(BJ) 10.0, r²SCAN-D4 10.1, LC-ωPBE-D3(BJ) 10.4, CCSD(T) 9.1 (on 188). Between like-charged cases that differ only in the ion or the ligand, the 2741 changes were off by 121% of their measured mean size, and 93% of the 1754 of a power of ten or more had the right sign. Within one oxidation state, the 2708 changes were off by 120% of their measured mean size, and 93% of the 1736 of a power of ten or more had the right sign. The check of ωB97M-V, whose marks were 2 powers of ten, 50% and 85%, was missed."], "members": [{"member": "n = 1", "note": "[Ru(H₂O)₆]²⁺ + C₂O₄²⁻ ⇌ [Ru(C₂O₄)(H₂O)₄] + 2 H₂O. Its record lists a doubt.", "ωB97M-V": 15.4, "PBE0-D3(BJ)": 16.0, "r²SCAN-D4": 17.7, "LC-ωPBE-D3(BJ)": 15.7, "CCSD(T)": 17.7}, {"member": "n = 2", "note": "[Ru(C₂O₄)(H₂O)₄] + C₂O₄²⁻ ⇌ [Ru(C₂O₄)₂(H₂O)₂]²⁻ + 2 H₂O.", "ωB97M-V": 11.2, "PBE0-D3(BJ)": 11.0, "r²SCAN-D4": 13.2, "LC-ωPBE-D3(BJ)": 10.7, "CCSD(T)": 12.2}], "agreement": {"margin": 0.5, "all methods": {"on_each_member's_sign": {"agree": 2, "disagree": 0}, "on_each_pair's_order": {"agree": 1, "disagree": 0}}, "PBE0-D3(BJ) against ωB97M-V": {"on_each_member's_sign": {"agree": 2, "disagree": 0}, "on_each_pair's_order": {"agree": 1, "disagree": 0}, "mean_difference": 0.2, "mean_absolute_difference_as_percent_of_the_mean_size": 3.0, "mean_absolute_difference_in_changes_between_members_as_percent_of_their_mean_size": 19.0}, "r²SCAN-D4 against ωB97M-V": {"on_each_member's_sign": {"agree": 2, "disagree": 0}, "on_each_pair's_order": {"agree": 1, "disagree": 0}, "mean_difference": 2.15, "mean_absolute_difference_as_percent_of_the_mean_size": 16.2, "mean_absolute_difference_in_changes_between_members_as_percent_of_their_mean_size": 7.1}, "LC-ωPBE-D3(BJ) against ωB97M-V": {"on_each_member's_sign": {"agree": 2, "disagree": 0}, "on_each_pair's_order": {"agree": 1, "disagree": 0}, "mean_difference": -0.1, "mean_absolute_difference_as_percent_of_the_mean_size": 3.0, "mean_absolute_difference_in_changes_between_members_as_percent_of_their_mean_size": 19.0}, "CCSD(T) against ωB97M-V": {"on_each_member's_sign": {"agree": 2, "disagree": 0}, "on_each_pair's_order": {"agree": 1, "disagree": 0}, "mean_difference": 1.65, "mean_absolute_difference_as_percent_of_the_mean_size": 12.4, "mean_absolute_difference_in_changes_between_members_as_percent_of_their_mean_size": 31.0}}}, {"quantity": "the product's shortest bond from the centre to that ligand, in Å", "methods_and_checks": ["B3LYP-D4 in C-PCM water, with no outer waters. Each species' form was chosen by ωB97M-V, allowing for outer waters, and so needn't be its lowest without them, or in another method."], "members": [{"member": "n = 1", "note": "In [Ru(C₂O₄)(H₂O)₄].", "B3LYP-D4": 2.077}, {"member": "n = 2", "note": "In [Ru(C₂O₄)₂(H₂O)₂]²⁻.", "B3LYP-D4": 2.085}]}]}